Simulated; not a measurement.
{"formula": "Mn3P", "space_group": "Cmcm", "property": "relaxed structure and formation energy", "method": {"name": "r²SCAN", "program": "dft", "known_error": "On magnetic metals in our tests, it missed measured formation enthalpies by 0.08 eV per atom and volumes by 2% on average. Its competing phases and elements may have used any of our builds. Put on one zero, their energies agreed within 0.13 meV per atom in nine of ten, but about one magnetic run in fifty ended in another state."}, "notes": ["A learned potential took the relaxation's first steps, and DFT finished it. No distortion of lower symmetry was looked for, except any that an order of spins or orbitals brings, so the crystal may be unstable against one.", "The hull is built from a list of measured and predicted phases of these elements, in the same method. Most of those were relaxed by a learned potential and then loosely by DFT, which in a few left the potential's cell as it was.", "In our tests the cohesive energies of 22 transition metals missed by 0.4 eV per atom on average, and a compound carries its elements' errors in proportion.", "The states at the Fermi level are averaged over about 0.1 eV.", "A label such as Mn1 counts that element's sites, in the structure's order.", "The formation energy is relative to antiferromagnetic δ-Mn (lower in r²SCAN than its usual form) and black P (measured enthalpies usually start from red P or else from white P, which lies higher).", "r²SCAN can give a metal moments that are too large, or that the real one lacks, and can choose the wrong order.", "r²SCAN's large moments on Mn made several metals' volumes over 5% too large in our tests."], "structure": {"cell": {"a": 3.616, "b": 15.778, "c": 3.618}, "sites": [["Mn", "4c", 0, 0.0582, 0.25], ["Mn", "4c", 0, 0.4424, 0.25], ["Mn", "4c", 0, 0.692, 0.25], ["P", "4c", 0, 0.8422, 0.25]], "relaxed_in": "r²SCAN", "before_relaxation": {"source": "a guess, made by putting other elements into another crystal's structure, and relaxing or resizing it with learned potentials", "space_group": "Cmcm", "cell": {"a": 3.677, "b": 15.621, "c": 3.643}, "sites": [["Mn", "4c", 0, 0.0554, 0.25], ["Mn", "4c", 0, 0.4448, 0.25], ["Mn", "4c", 0, 0.6835, 0.25], ["P", "4c", 0, 0.8423, 0.25]]}}, "values": {"formation_energy_eV_per_atom": -0.413, "energy_above_hull_meV_per_atom": 2, "cohesive_energy_eV_per_atom": 3.68, "band_gap_eV": 0.0, "states_at_fermi_level_per_eV_per_atom": 0.32, "unenhanced_sommerfeld_coefficient_mJ_per_K2_per_mol_of_atoms": 0.76, "density_g_per_cm3": 6.3, "volume_Å3_per_atom": 12.9, "magnetic_order": "antiferromagnetic", "kind_of_order_is_decided_in_this_method": true, "net_moment_μB_per_formula_unit": 0.0, "dimensions_of_bonding": 3, "is_polar": false, "nearest_neighbours_Å": {"Mn–P": 2.37}, "neighbours": {"Mn1": "2 P at 2.40 Å and 10 Mn at 2.56 to 2.78 Å", "Mn2": "2 P at 2.40 Å and 10 Mn (6 at 2.56, 2 at 2.57 and 2 at 2.79 Å)", "Mn3": "5 P (1 at 2.37 and 4 at 2.61 Å) and 4 Mn (2 at 2.78 and 2 at 2.79 Å)", "P": "9 Mn (1 at 2.37, 4 at 2.40 and 4 at 2.61 Å)"}, "lowest_mixture_of_other_formulas": [{"formula": "Mn2P", "space_group": "Pnma", "share_of_atoms": 0.75, "formation_energy_eV_per_atom": -0.553, "structure_is_by_analogy": true}, {"formula": "Mn", "share_of_atoms": 0.25}], "energy_above_that_mixture_meV_per_atom": 2}, "measured": ["Measured on Mn3P (I-4): Sommerfeld coefficient 26 mJ/(K² mol of atoms).", "Measured on Mn3P (I-4): band gap 0 eV (a metal, no gap).", "Measured on Mn3P (I-4): density 6.7 g/cm³.", "Measured on Mn3P (I-4): density 6.753 g/cm³ (X-ray).", "Measured on Mn3P (I-4): volume 12.13 Å³/atom (diffraction)."], "notes_on_the_results": {"notes": ["Through their 2 P, Mn1 and Mn2 each share edges with 2 Mn, and corners with 12 Mn (Mn–P–Mn 64 to 131°). Through its 5 P, Mn3 shares edges with 12 Mn, and corners with 16 Mn (Mn–P–Mn 131 to 156°).", "The Mn₂P in the mixture lies 18 meV per atom below a measured form, which is in space group P-62m (COD 1539073).", "Another structure of this formula, one built by analogy with a form of V₃P, in space group P4_2/n, is level with the crystal, and has nearly the same volume.", "Another structure of this formula, a measured one (COD 1537683) in space group I-4, lies 21 meV per atom above the crystal."]}, "run_times": {"relaxation_and_ground_state": ["The learned potential PET-OMat, first guess at the structure, which DFT may not use (8 atoms): 10 s on 4 vCPUs (AMD EPYC).", "r²SCAN single point (8 atoms, 100 k-points, spin-polarised): 3.2 min on 4 vCPUs (Intel Xeon).", "r²SCAN relaxation, 3 runs (8 atoms, spin-polarised): from 13 s (360 k-points, 4 steps) to 28 s (432 k-points, 11 steps) on 16 vCPUs (Intel Xeon), summing to 61 s.", "r²SCAN single point, 34 runs (8 atoms, spin-polarised, light settings): from 13 s to 2.7 min (both of those: 320 k-points) on 4 vCPUs (Intel Xeon), summing to 18 min.", "r²SCAN single point, 25 runs (spin-polarised): from 7 s (16 atoms, 160 k-points, light settings) to 23 s (16 atoms, 192 k-points, light settings) on 16 vCPUs, summing to 5.6 min.", "r²SCAN single point with band energies (8 atoms, 1,080 k-points, bands at 351 k-points, spin-polarised): 32 s on 16 vCPUs (Intel Xeon).", "Together these used 3.3 vCPU-hours."]}}